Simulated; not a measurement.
{"subject": "Segregation of Cu to the coincidence interface of Ru(0001) with N-terminated wurtzite AlN(000-1)", "series": ["Guests at the coincidence interface of Ru(0001) with N-terminated wurtzite AlN(000-1), in which the guest changes", "Cu at the interfaces of Ru (hcp), in which the other material or the faces that meet changes"], "method": "Plane-wave PAW r²SCAN, at a cutoff of 510 eV, with no spin–orbit coupling, zero-point energy or entropy. The periodic cell has 156 sites and one guest for every 0.76 nm² of the interface, 9.4 Å from its images. Its size is fixed, and its second interface, whose atoms are held, is 15.0 Å away across the Ru. The learned potential PET-MAD proposed forms at the interface from 19 starts. r²SCAN relaxed 4 of those forms, mostly the likeliest to be lowest. The perfect crystal, in a cell of 96 sites, was searched likewise. The starts had the guest both on sites and in holes, and an atom that it replaces goes to the perfect crystal. A guest beside a vacancy wasn't tried, and a large one may lie lower there. Nor was it tried on the sites of the AlN or inside that, where it may lie lower. Relaxations ran to 0.015 eV/Å, looser than the program's default, on 6 k-points with a Gaussian smearing of 0.25 eV. Each energy is a single point on 31 k-points, at a smearing of 0.15 eV, with a search for lower electronic states, extrapolated to no smearing. In those the program solves a few k-points and interpolates to the rest, which isn't its default, and the search's trials take a coarser mesh. The other cells' meshes are about as dense. The other methods are such single points on r²SCAN's lowest structures, scaled to their own volume of Ru: PBEsol (480 eV, lengths × 0.9954) and RPBE (480 eV, lengths × 1.0116). Neighbours are an element's atoms up to 1.25 times as far as its nearest. A segregation energy is a form's energy less that of the guest's lowest form in the perfect crystal, so a negative one means that the interface binds it. Whether the guest would dissolve or precipitate isn't tested.", "known_errors": "In our tests on 6 cases at interfaces, twice the area moved the lowest segregation energy by 0.04 eV on average (8% of the mean size, and at most 0.11 eV), and the change in the work of separation by 0.07 eV on average (8% of the mean size, and at most 0.18 eV). Harder searches on other potentials found a form over 0.05 eV lower, in the bulk or at the interface, in none of 20 random cases, and on the faces in 4 of 20. None of those tests had a compound wire or SiO2. ", "lab_check": "Too few measurements could be compared to pass or fail our segregation energies at interfaces. Against the only one, a loosely measured enthalpy at Al's interface with Al₂O₃, r²SCAN bound the guest too weakly, by 57% of the measured size.", "clean_interface": {"method": "r²SCAN", "surface_cells_of_wire_and_partner": [4, 3], "angle_between_their_shortest_lattice_vectors_deg": 30.0, "wire_strain_percent": 0, "partner_principal_strains_percent": [0.5, 0.5], "wire_thickness_A": 15.0, "partner_thickness_A": 10.3, "wire_atoms_in_a_full_layer": 12, "wire_atoms_added_at_the_interface": 0, "wires_outer_layers": [{"atoms": 12, "spacing_from_the_partners_first_layer_A": 2.09}], "pairs_across_the_interface": {"Ru-Al": {"shortest_A": 2.83, "within_3.2_A": {"pairs_per_nm2": 11.8, "mean_A": 2.83}}, "Ru-N": {"shortest_A": 2.2, "within_2.6_A": {"pairs_per_nm2": 11.8, "mean_A": 2.2}}}, "work_of_separation_J_m2": 3.52, "work_of_parting_one_layer_within_the_wire_J_m2": 5.36, "found_by": "learned potentials' searches over translations and the number of the wire's atoms, with the lowest forms relaxed in r²SCAN. The orientation and termination were chosen, and the interface was kept sharp."}, "in_the_perfect_crystal": [{"form": "in place of Ru", "r²SCAN": {"site_without_the_guest": {"neighbours": "12 Ru at a mean 2.67 Å", "Voronoi_volume_A3": 13.5}, "guest_to_neighbours_A": {"Ru": [2.65, 2.65, 2.65, 2.65, 2.65, 2.65, 2.71, 2.71, 2.71, 2.71, 2.71, 2.71]}, "guest_Voronoi_volume_A3": 13.6, "largest_move_of_the_host_A": 0.02, "guest_Bader_charge_e": 0.07, "guest_Hirshfeld_moment_muB": 0.0}, "PBEsol": {"guest_Hirshfeld_moment_muB": 0.0}, "RPBE": {"guest_Hirshfeld_moment_muB": 0.0}}], "at_the_interface": [{"form": "in place of Ru, 1.1 Å from the plane (the roomiest site)", "such_places_per_nm2": 3.95, "r²SCAN": {"site_without_the_guest": {"neighbours": "9 Ru at a mean 2.65 Å, 3 N at a mean 2.80 Å and 3 Al at a mean 3.23 Å", "Voronoi_volume_A3": 13.7}, "guest_to_neighbours_A": {"Ru": [2.54, 2.54, 2.54, 2.6, 2.6, 2.6, 2.85, 2.85, 2.85], "N": [2.77, 2.77, 2.77], "Al": [3.18, 3.18, 3.18]}, "guest_Voronoi_volume_A3": 13.7, "largest_move_of_the_host_A": 0.04, "guest_Bader_charge_e": 0.21, "guest_Hirshfeld_moment_muB": 0.0}, "PBEsol": {"guest_Hirshfeld_moment_muB": 0.0}, "RPBE": {"guest_Hirshfeld_moment_muB": 0.0}}, {"form": "in place of Ru, 1.0 Å from the plane", "such_places_per_nm2": 11.84, "r²SCAN": {"site_without_the_guest": {"neighbours": "1 N at a mean 2.20 Å, 9 Ru at a mean 2.67 Å and 3 Al at a mean 3.26 Å", "Voronoi_volume_A3": 13.3}, "guest_to_neighbours_A": {"N": [2.1], "Ru": [2.55, 2.62, 2.67, 2.73, 2.73, 2.73, 2.74, 2.76, 2.85], "Al": [2.66]}, "guest_Voronoi_volume_A3": 13.4, "largest_move_of_the_host_A": 0.09, "guest_Bader_charge_e": 0.22, "guest_Hirshfeld_moment_muB": 0.0}}, {"form": "in place of Ru, 3.1 Å from the plane (the tightest site)", "such_places_per_nm2": 11.84, "r²SCAN": {"site_without_the_guest": {"neighbours": "12 Ru at a mean 2.65 Å", "Voronoi_volume_A3": 13.2}, "guest_to_neighbours_A": {"Ru": [2.54, 2.54, 2.61, 2.64, 2.64, 2.65, 2.68, 2.69, 2.69, 2.7, 2.73, 2.73]}, "guest_Voronoi_volume_A3": 13.2, "largest_move_of_the_host_A": 0.06, "guest_Bader_charge_e": 0.08, "guest_Hirshfeld_moment_muB": 0.06}}, {"form": "in place of Ru, 3.1 Å from the plane", "such_places_per_nm2": 3.95, "r²SCAN": {"site_without_the_guest": {"neighbours": "12 Ru at a mean 2.66 Å", "Voronoi_volume_A3": 13.3}, "guest_to_neighbours_A": {"Ru": [2.59, 2.59, 2.59, 2.63, 2.63, 2.63, 2.67, 2.67, 2.67, 2.72, 2.72, 2.72]}, "guest_Voronoi_volume_A3": 13.2, "largest_move_of_the_host_A": 0.08, "guest_Bader_charge_e": 0.06, "guest_Hirshfeld_moment_muB": 0.0}}], "cohesion": {"method": "The cell is parted between its two materials by 13 Å of vacuum, with a dipole correction, and relaxed. The change in the work of separation is the guest's energy on the faces less that in its lowest form at the interface (Rice and Wang's measure), so a positive one strengthens it and a negative one embrittles it. This is ideal brittle parting, with no plasticity, and it matters only as far as the guest gathers there. r²SCAN relaxed 4 of the potential's forms on the faces. The two materials stay joined at the cell's second interface.", "lab_check": "This sort missed its lab check, of the sign of a guest's effect on adhesion. With the guest in the lowest form that counted on either face, r²SCAN (in some cases r²SCAN+rVV10) had the right sign in 12 of 13 cases where it lowers a measured adhesion, and in 6 of 11 where it raises one (3 of 11 before we found values on oxides' faces unsound, and stopped counting them). With the guest kept on the wire's face those were 9 of 13 and 9 of 11. Most of the measurements are loose, and a bare face can be far more reactive than a real one.", "doubts": ["Some of these results are doubtful; see the notes after them."], "with_the_guest_on_the_face_of_the_wire": {"form": "in place of Ru, in the outermost plane of the face of Ru", "r²SCAN": {"site_without_the_guest": {"neighbours": "9 Ru at a mean 2.66 Å"}, "guest_to_neighbours_A": {"Ru": [2.66, 2.66, 2.66, 2.72, 2.72, 2.72, 2.72, 2.72, 2.72]}, "largest_move_of_the_host_A": 0.04, "guest_Bader_charge_e": 0.02, "guest_Hirshfeld_moment_muB": 0.0, "change_in_work_function_eV": -0.03}, "PBEsol": {"guest_Hirshfeld_moment_muB": 0.0}, "RPBE": {"guest_Hirshfeld_moment_muB": 0.0}, "change_in_work_of_separation_eV_per_guest": {"r²SCAN": -0.3, "PBEsol": -0.3, "RPBE": -0.3}, "at_this_coverage": {"r²SCAN": {"J_m2": -0.06, "percent_of_the_clean_work": -1.8}}}, "with_the_guest_on_the_face_of_the_other_material": {"form": "added, 1.2 Å beyond the outermost plane of the face of AlN", "r²SCAN": {"guest_to_neighbours_A": {"N": [2.04, 2.04, 2.18], "Al": [2.5, 2.55, 2.55]}, "largest_move_of_the_host_A": 0.21, "guest_Bader_charge_e": 0.75, "guest_Hirshfeld_moment_muB": 0.43, "change_in_work_function_eV": -0.35, "segregation_energy_eV": -1.06}, "PBEsol": {"guest_Hirshfeld_moment_muB": 0.41}, "RPBE": {"guest_Hirshfeld_moment_muB": 0.4}, "change_in_work_of_separation_eV_per_guest": {"r²SCAN": -0.42, "PBEsol": -0.76, "RPBE": -0.54}, "at_this_coverage": {"r²SCAN": {"J_m2": -0.09, "percent_of_the_clean_work": -2.5}}, "agreement": "The methods agree on the sign. In r²SCAN, PBEsol and RPBE it lowers the work of separation of the interface. They span 0.34 eV, or 45% of the largest."}, "notes_on_the_results": {"doubts": ["In r²SCAN, PBEsol and RPBE, on the faces, the cell without the guest is magnetic, and the guest can change its moments."]}}, "structure": {"about": "The lowest form at the interface, relaxed in r²SCAN, in Å, from the guest outwards. The interface is normal to z.", "cell": [[8.113, 4.684, 0.0], [-8.113, 4.684, 0.0], [0.0, 0.0, 25.293]], "atoms": "Cu 0.00 0.00 0.00; Ru -2.54 0.00 0.01; Ru 1.27 -2.20 0.01; Ru 1.27 2.20 0.01; Ru 1.36 0.75 -2.09; Ru -1.33 0.80 -2.09; Ru -0.03 -1.56 -2.09; N 0.91 1.58 2.08; N 0.91 -1.58 2.08; N -1.83 -0.01 2.08; Ru -1.43 2.47 0.01; Ru -1.43 -2.47 0.01; Ru 2.85 0.00 0.01; Al 1.79 0.00 2.63; Al -0.90 1.55 2.63; Al -0.90 -1.55 2.63; Ru 0.00 3.11 -2.03; Ru -2.69 -1.55 -2.04; Ru 2.69 -1.56 -2.03; N 3.58 -0.01 2.08; N -1.79 3.11 2.08; N -1.80 -3.11 2.08; Ru 0.00 0.00 -4.18; Al 1.80 3.12 2.63; Al 1.80 -3.13 2.63; Al -3.61 0.00 2.63; Ru -4.04 0.76 -2.06; Ru 2.68 3.11 -2.06; Ru 1.36 -3.88 -2.06; Ru 4.06 0.81 -2.06; Ru -4.12 -2.21 0.01; Ru -4.13 2.22 0.01; N 1.79 0.00 4.54; N -0.90 1.55 4.54; N -0.90 -1.56 4.54; Ru 1.35 2.34 -4.18; Ru -2.70 0.00 -4.18; Ru 1.35 -2.34 -4.18; Ru -1.36 -2.35 -4.19; Ru -1.35 2.35 -4.19; Ru 2.71 0.00 -4.19; N -4.50 -1.58 2.08; N -4.51 1.58 2.08; Ru 5.41 0.00 -0.05; Ru -5.41 0.00 -0.05; Al 0.90 1.56 5.12; Al 0.90 -1.57 5.12; Al -1.81 0.00 5.12; Al 4.51 1.55 2.64; Al 4.51 -1.56 2.64; N 1.81 3.13 4.54; N 1.80 -3.13 4.54; N -3.62 0.00 4.54; Ru 5.38 -1.57 -2.06; Al 3.60 0.00 5.12; Al -1.80 3.12 5.12; Al -1.80 -3.12 5.12; Ru 0.01 4.68 -4.17; Ru -4.05 -2.33 -4.17; Ru -4.06 2.34 -4.17; Ru 1.35 0.78 -6.33; Ru 0.00 -1.57 -6.32; Ru -1.36 0.78 -6.33; N 4.51 1.55 4.54; N 4.51 -1.56 4.54; Ru 5.41 0.00 -4.17; Ru -5.41 0.00 -4.17; Al -4.51 -1.56 5.12; Al -4.51 1.56 5.12; Ru 0.00 3.12 -6.32; Ru 2.70 -1.56 -6.32; Ru -2.70 -1.56 -6.32; Ru 6.78 0.76 -2.06; N 0.90 1.56 7.02; N 0.90 -1.56 7.02; N -1.80 0.00 7.02; N -7.23 -0.01 2.08; Ru 4.06 0.78 -6.33; Ru -4.06 0.78 -6.33; Al 7.20 0.00 2.64; Al 1.80 0.00 7.60; Al -0.90 1.56 7.60; Al -0.90 -1.57 7.60; N 3.60 0.00 7.02; N -1.80 3.12 7.02; N -1.80 -3.12 7.02; Ru -7.97 -0.01 0.01; Al 1.80 3.12 7.60; Al 1.80 -3.12 7.60; Al -3.60 0.00 7.60; Ru 0.00 0.00 -8.45; Ru -5.41 -1.56 -6.33; Ru 5.41 -1.56 -6.33; N -4.51 1.56 7.02; N -4.51 -1.56 7.02; N 7.20 0.00 4.54; Al -7.22 0.00 5.12; Ru -1.35 -2.34 -8.47; Ru 2.70 0.00 -8.47; Ru -1.35 2.33 -8.47; Ru 1.36 2.35 -8.47; Ru -2.71 0.00 -8.47; Ru 1.35 -2.35 -8.47; Al 4.50 1.56 7.60; Al 4.50 -1.57 7.60; Ru 6.76 0.78 -6.33; Ru -6.76 0.78 -6.33; Ru 4.06 -2.34 -8.47; Ru 4.06 2.34 -8.47; N 1.81 0.00 9.51; N -0.91 1.57 9.51; N -0.91 -1.57 9.51; Ru -5.41 0.00 -8.47; Ru 5.41 0.00 -8.47; N -7.21 0.00 7.02; N 1.80 3.12 9.51; N 1.80 -3.12 9.51; N -3.60 0.00 9.51; Al 0.89 1.54 10.13; Al 0.89 -1.54 10.13; Al -1.78 0.00 10.13; Al 7.21 0.00 7.60; N 4.50 1.57 9.51; N 4.50 -1.57 9.51; Ru -1.36 0.76 -10.59; Ru 1.34 0.80 -10.59; Ru 0.02 -1.56 -10.59; Al -1.81 3.14 10.13; Al 3.63 0.00 10.13; Al -1.81 -3.14 10.13; Ru 0.00 3.12 -10.58; Ru 2.70 -1.56 -10.58; Ru -2.70 -1.56 -10.58; Al -4.52 1.54 10.13; Al -4.52 -1.54 10.13; Ru 4.05 0.76 -10.59; Ru -1.37 -3.89 -10.59; Ru -2.68 3.13 -10.59; Ru -4.07 0.80 -10.59; Ru 8.11 0.00 -8.47; N 7.22 0.00 9.51; Ru -5.39 -1.56 -10.59; Al -7.19 0.00 10.13; Ru -6.77 0.76 -10.59; Ru 0.00 0.00 12.60; Ru 2.70 -0.01 12.63; Ru -1.34 2.34 12.63; Ru -1.36 -2.33 12.63; Ru 1.35 2.35 12.63; Ru 1.36 -2.34 12.63; Ru -2.71 -0.01 12.63; Ru -0.01 4.67 12.63; Ru 4.05 -2.33 12.63; Ru -4.05 -2.34 12.63; Ru 5.41 0.00 12.60; Ru -5.41 0.00 12.60"}, "run_times": ["relaxations with the learned potential PET-MAD, which propose the guest's sites, 3 runs (96 to 156 atoms): 133 to 236 s each on 16 vCPUs (AMD EPYC, Intel Xeon).", "r²SCAN relaxation, 9 runs (96 to 156 atoms): 80 to 969 s each on 8 vCPUs (AMD EPYC, Intel Xeon).", "r²SCAN single point, with a search for lower electronic states, in the DFT code, 2 runs (96 atoms): 664 to 1,119 s each on 8 vCPUs (AMD EPYC).", "PBEsol stresses of the perfect crystal, for its lattice, in the DFT code (2 atoms): 13 s on 16 vCPUs (AMD EPYC).", "PBEsol single point, with a search for lower electronic states, in the DFT code, 2 runs (96 atoms): 550 to 578 s each on 8 vCPUs (AMD EPYC).", "RPBE stresses of the perfect crystal, for its lattice, in the DFT code (2 atoms): 13 s on 16 vCPUs (AMD EPYC).", "RPBE single point, with a search for lower electronic states, in the DFT code, 2 runs (96 atoms): 554 to 588 s each on 8 vCPUs (AMD EPYC, Intel Xeon).", "r²SCAN single point, with a search for lower electronic states, in the DFT code, 4 runs (156 atoms): 813 to 1,698 s each on 16 vCPUs (AMD EPYC, Intel Xeon).", "r²SCAN single point, with a search for lower electronic states, in the DFT code, in which at least one calculation stopped for want of memory (156 atoms): 832 s on 16 vCPUs (AMD EPYC).", "r²SCAN single point, with a search for lower electronic states, in the DFT code, 3 runs (156 atoms): 67 to 125 s each on one H200.", "PBEsol single point, with a search for lower electronic states, in the DFT code, 3 runs (156 atoms): 25 to 100 s each on one H200.", "PBEsol single point, with a search for lower electronic states, in the DFT code (156 atoms): 506 s on 16 vCPUs (AMD EPYC).", "RPBE single point, with a search for lower electronic states, in the DFT code, 3 runs (156 atoms): 27 to 95 s each on one H200.", "RPBE single point, with a search for lower electronic states, in the DFT code (156 atoms): 441 s on 16 vCPUs (AMD EPYC).", "r²SCAN relaxation, 6 runs (156 to 157 atoms): 1,176 to 2,532 s each on 16 vCPUs (AMD EPYC, Intel Xeon).", "r²SCAN single point, with a search for lower electronic states, in the DFT code (157 atoms): 1,522 s on 32 vCPUs (Intel Xeon).", "PBEsol single point, with a search for lower electronic states, in the DFT code (157 atoms): 1,057 s on 32 vCPUs (AMD EPYC).", "RPBE single point, with a search for lower electronic states, in the DFT code (157 atoms): 1,151 s on 32 vCPUs (Intel Xeon)."]}